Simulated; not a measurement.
{"formula": "MnFe3Al2", "space_group": "Cmmm", "property": "Bader charges", "method": {"name": "r²SCAN, with Bader's analysis of the density", "program": "our DFT code", "known_error": "In our tests on over 100 crystals, our DFT code's and VASP's mean charges of an element differed by 0.01 e in the median, and by about 0.3 e at most, in perchlorates, where our DFT code's match a calculation with all the electrons."}, "notes": ["Sites are numbered by element in the order of the structure's list, and are given only where an element's atoms differ by 0.05 e or more.", "A Bader charge is not an oxidation state: in a salt it's usually smaller, and in an alloy it also counts how the atoms share the space.", "Our own script averages the atoms' charges, and gives any maximum of the density on a bond between two like atoms of a non-metal or metalloid to those atoms.", "Electrons between the atoms, as in an electride, count as an atom's unless the density has a maximum there.", "The remaining notes are on the crystal's structure and ground state.", "r²SCAN puts the magnetic metals Cr, Fe and Co too low in energy beside many of their compounds, so one that has been made can seem unstable, most of all where that element is among its competing phases.", "r²SCAN can give a metal moments that are too large, or that the real one lacks, and can choose the wrong order."], "caution": "The crystal's structure or ground state is in some doubt; see the notes after the results.", "values": {"mean_charges_e": {"Mn": -0.21, "Fe": -0.64, "Al": 1.06}, "charges_of_unlike_sites_e": {"Fe1": -0.3, "Fe2": -0.81}, "mean_basin_volumes_Å3": {"Mn": 13.4, "Fe": 14.8, "Al": 9.2}}, "structure": {"cell": {"a": 3.451, "b": 11.605, "c": 3.796}, "sites": [["Mn", "2a", 0, 0, 0], ["Fe", "2c", 0.5, 0, 0.5], ["Fe", "4j", 0, 0.1669, 0.5], ["Al", "4i", 0, 0.3385, 0]], "relaxed_in": "r²SCAN", "starting_structure": "a calculated one from the Alexandria database"}, "ground_state": {"method": "r²SCAN", "program": "our DFT code", "energy_above_hull_meV_per_atom": 66, "magnetic_order": "ferromagnetic"}, "notes_on_the_results": {"notes": ["The remaining notes are on the crystal's structure and ground state.", "The crystal's relaxation moved far from the starting structure."]}, "run_times": {"this_property": ["Our DFT code, r²SCAN single point with Bader charges (6 atoms, 1,200 k-points, spin-polarised): 44 s on 4 vCPUs (AMD EPYC)."]}}